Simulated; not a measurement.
{"formula": "SrGeS3", "space_group": "C2/m", "property": "surface energy and band edges", "of": {"face": "(1 0 0)", "termination": "Sr, with 2 S at 0.92 Å beneath it as cut"}, "method": {"name": "r²SCAN+rVV10 on a slab, with HSE06 for the band edges that are marked so", "program": "dft", "known_error": "In our tests on ten faces, ionisation energies were on average 0.4 eV off in HSE06 and 0.8 in r²SCAN, and up to 1.1 and 1.7 too low (MgO), and seven faces' affinities 0.3 and 0.4 eV off on average, and up to 0.9 and 1.2; the surface energy is untested."}, "notes": ["The band edges are the crystal's own, and leave out the face's states in the gap.", "The cut breaks 19.4 Sr–S (3.07 to 3.26 Å) bonds per nm², for the two new faces together.", "The slab is bare and stoichiometric. A learned potential (PET-OMat) chose its cut and starting positions, from which r²SCAN+rVV10 relaxed it, with its middle held. A reconstruction may have been missed.", "The remaining notes are on the crystal's structure and ground state.", "The gap in r²SCAN+rVV10 is typically 20 to 30% too narrow, by our tests."], "caution": "Some of these results are doubtful; see the notes after them.", "values": {"surface_energy_J_per_m2": 0.39, "ionisation_energy_eV": 6.46, "electron_affinity_eV": 4.18, "ionisation_energy_hse06_eV": 6.89, "electron_affinity_hse06_eV": 3.91, "gap_at_face_eV": 1.89, "filled_surface_states_above_valence_top_eV": 0.38, "tensile_surface_stress_averaged_over_directions_N_per_m": -0.8, "outer_atoms_move_out_from_slab_middle_A": {"Sr": -1.4}}, "structure": {"cell": {"a": 11.668, "b": 9.028, "c": 4.565, "beta": 91.8}, "sites": [["Sr", "4i", 0.2101, 0, 0.7528], ["Ge", "4g", 0, 0.3251, 0], ["S", "4i", 0.398, 0, 0.2403], ["S", "8j", 0.1315, 0.2057, 0.2456]], "relaxed_in": "r²SCAN+rVV10", "starting_structure": "a calculated one from the Alexandria database", "slab": {"atoms": 40, "thickness_A": 23.3, "surface_cell": {"a": 4.56, "b": 9.03, "gamma": 90.0}}}, "ground_state": {"method": "r²SCAN+rVV10", "program": "dft", "energy_above_hull_meV_per_atom": 37, "magnetic_order": "none"}, "notes_on_the_results": {"notes": ["Relaxing moves Sr atoms by up to 1.4 Å, so the values are of a face that has rearranged, and may no longer end as it was cut."]}, "run_times": {"this_property": ["The learned potential PET-OMat, first guess at the structure, which DFT may not use (10 atoms): 9 s on 4 vCPUs (AMD EPYC).", "The learned potential PET-OMat, screening and relaxations of candidate slabs, 3 runs (at most 128 atoms): from 63 s (1 face) to 4.4 min (13 faces) on 16 vCPUs, summing to 6.5 min.", "r²SCAN+rVV10 relaxation in a fixed cell, 6 runs (cell with vacuum): from 17 s (30 atoms, 9 k-points, 5 steps) to 28 s (50 atoms, 6 k-points, 6 steps) on 16 vCPUs (AMD EPYC), summing to 2.2 min.", "r²SCAN+rVV10 single point, 7 runs (cell with vacuum): from 8 s (30 atoms, 4 k-points) to 20 s (50 atoms, 9 k-points) on 16 vCPUs (AMD EPYC), summing to 98 s.", "r²SCAN+rVV10 single point, 5 runs: from 8 s (10 atoms, 54 k-points) to 33 s (30 atoms, 6 k-points, cell with vacuum) on 4 vCPUs, summing to 81 s.", "r²SCAN+rVV10 single point with band energies, 3 runs (cell with vacuum): from 30 s (50 atoms, 9 k-points, bands at 13 k-points) to 38 s (50 atoms, 9 k-points, bands at 20 k-points) on 16 vCPUs (AMD EPYC), summing to 1.7 min.", "r²SCAN+rVV10 single point with band energies, 2 runs (10 atoms, bands at 1 k-point): 6 s (36 k-points) and 12 s (45 k-points) on 4 vCPUs (AMD EPYC).", "HSE06 single point with band energies (10 atoms, 45 k-points, bands at 6 k-points): 17 s on 16 vCPUs (Intel Xeon).", "HSE06 single point, 3 runs (30 atoms, cell with vacuum): from 25 s to 37 s (both of those: 4 k-points) on 16 vCPUs (AMD EPYC), summing to 98 s.", "Together these used 3.8 vCPU-hours.", "These runs were for 3 cuts of its faces together."]}}